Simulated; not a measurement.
{"formula": "NaAu2", "space_group": "Fd-3m", "property": "surface energy and work function", "of": {"face": "(1 0 0)", "termination": "half a plane of Au, with Na at 0.98 Å beneath it as cut"}, "method": {"name": "r²SCAN on a slab", "program": "dft", "known_error": "In our r²SCAN tests, work functions were 0.2 eV too low on average and up to 0.7 (37 faces of 16 crystals), and five elements' mean surface energies within 21% of measurement; compounds' are untested."}, "notes": ["The surface stress is rough: in our test on one face of a metal, it went from 0.8 to 1.9 N/m with the mesh and the thickness.", "The cut leaves half of one plane on each side, and a face that ends in a whole plane can have very different values.", "The cut breaks 32.5 Na–Au (3.25 Å), 13.0 Au–Au (2.77 Å) and 6.5 Na–Na (3.40 Å) bonds per nm², for the two new faces together.", "The slab is bare and stoichiometric. A learned potential (PET-OMat) chose its cut and starting positions, from which r²SCAN relaxed it. A reconstruction may have been missed, and no other thickness was tried.", "The values leave out spin–orbit coupling."], "caution": "The crystal's structure or ground state is in some doubt; see the notes after the results.", "values": {"surface_energy_J_per_m2": 0.76, "work_function_eV": 3.86, "tensile_surface_stress_averaged_over_directions_N_per_m": 0.6, "outer_atoms_move_out_from_slab_middle_A": {"Au": -0.1}}, "structure": {"origin_choice": 2, "cell": {"a": 7.846}, "sites": [["Na", "8a", 0.125, 0.125, 0.125], ["Au", "16d", 0.5, 0.5, 0.5]], "relaxed_in": "r²SCAN", "starting_structure": "a measured one from the Crystallography Open Database", "slab": {"atoms": 48, "thickness_A": 15.7, "surface_cell": {"a": 5.55, "b": 11.1, "gamma": 90.0}}}, "ground_state": {"method": "r²SCAN", "program": "dft", "energy_above_hull_meV_per_atom": 0, "magnetic_order": "none"}, "notes_on_the_results": {"notes": ["Another cut of this face gives 0.78 J/m², as the mean of its two sides.", "Another cut of this face gives 0.77 J/m².", "The remaining notes are on the crystal's structure and ground state.", "Learned potentials relaxed some other structures of this formula and put them higher, and DFT didn't calculate them, so one may still be lower."]}, "run_times": {"this_property": ["The learned potential PET-OMat, first guess at the structure, which DFT may not use (6 atoms): 7 s on 4 vCPUs (Intel Xeon).", "The learned potential PET-OMat, screening and relaxations of candidate slabs, 3 runs (at most 112 atoms): from 35 s (1 face) to 1.8 min (7 faces) on 16 vCPUs, summing to 3.0 min.", "r²SCAN relaxation in a fixed cell, 7 runs (cell with vacuum, 4 steps): from 18 s (24 atoms, 49 k-points) to 90 s (36 atoms, 28 k-points) on 16 vCPUs, summing to 6.0 min.", "r²SCAN single point, 10 runs: from 8 s (18 atoms, 100 k-points, cell with vacuum) to 2.7 min (48 atoms, 49 k-points, cell with vacuum) on 16 vCPUs, summing to 12 min.", "r²SCAN single point, 3 runs (6 atoms): from 59 s (1,500 k-points) to 1.8 min (1,680 k-points) on 4 vCPUs (Intel Xeon), summing to 3.9 min.", "Together these used 5.9 vCPU-hours.", "These runs were for 7 cuts of its faces together."]}}